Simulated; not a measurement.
{"formula": "Rb2PbMgBr6", "space_group": "P2_1/c", "property": "orbital make-up of the electronic states", "method": {"name": "r²SCAN+rVV10, with Löwdin's projections of the states", "program": "our DFT code", "known_error": "In our tests on 61 crystals, our DFT code and VASP agreed within 0.05 eV on a centre and 1 point on a share nine times in ten, but another choice of orbitals often changes a share by 10 to 60% of itself, and typically moves a centre by 0.1 eV, or by 0.3 for an early metal's d and 0.7 for a metal's p."}, "notes": ["Our DFT code projects the states on free atoms' orbitals, made orthogonal by Löwdin's method, and our own script averages over energy, so counts and shares are approximate.", "A shell's centre is the mean energy of the middle 80% of its filled states, over all its element's atoms, and its marks are the means around their 10% and 90% points. Its count includes its share of the bonds, so a formally empty shell has one too.", "Energies are from the valence-band top, and states are counted down to −17 eV. A shell may have gaps between its marks, so its centre is a mean and needn't be a level. Weight in a distant band can pull a mark far out, and the centre too.", "The shares of the highest filled and the lowest empty state are means over any states that are degenerate with them. Those within 0.3 eV can differ, since a flatter band nearby can outweigh that state.", "The rest of the states lies in shells that aren't named, such as most elements' outer s, or in no orbital, as between the atoms. Most metals' empty p shells aren't projected on, so their neighbours' counts and shares take in part of that weight.", "These states are calculated without spin–orbit coupling, which would split Br 4p, Pb 6p and Rb 4p.", "The remaining notes are on the crystal's structure and ground state.", "Without spin–orbit coupling, the gap in r²SCAN+rVV10 of a halide of Tl or Pb is typically about 10% too narrow.", "With spin–orbit coupling a gap in r²SCAN+rVV10 is usually too narrow, so it needn't be nearer the real one than the gap without."], "values": {"filled_shells": {"Rb 4p": {"electrons_per_atom": 6.0, "centre_eV": -9.23, "lower_mark_eV": -9.3, "upper_mark_eV": -9.2}, "Pb 6s": {"electrons_per_atom": 2.0, "centre_eV": -6.22, "lower_mark_eV": -7.7, "upper_mark_eV": -0.4}, "Pb 6p": {"electrons_per_atom": 1.4, "centre_eV": null, "lower_mark_eV": null, "upper_mark_eV": -1.4}, "Br 4p": {"electrons_per_atom": 5.6, "centre_eV": -1.36, "lower_mark_eV": -2.8, "upper_mark_eV": -0.5}}, "shares_within_0.3_eV_of_the_valence_band_top_percent": {"Br 4p": 85, "Pb 6s": 14, "the rest": 2}, "shares_within_0.3_eV_of_the_conduction_band_bottom_percent": {"Pb 6p": 60, "Br 4p": 10, "the rest": 31}, "shares_of_the_highest_filled_state_percent": {"Br 4p": 83, "Pb 6s": 16, "the rest": 1}, "shares_of_the_lowest_empty_state_percent": {"Pb 6p": 60, "Br 4p": 7, "the rest": 33}}, "structure": {"cell": {"a": 7.584, "b": 7.947, "c": 13.375, "beta": 124.44}, "sites": [["Rb", "4e", 0.2761, 0.0726, 0.752], ["Pb", "2a", 0, 0, 0], ["Mg", "2d", 0.5, 0, 0.5], ["Br", "4e", 0.1831, 0.009, 0.2649], ["Br", "4e", 0.2483, 0.6827, 0.0403], ["Br", "4e", 0.3617, 0.2126, 0.0404]], "relaxed_in": "r²SCAN+rVV10", "starting_structure": "a calculated one from the Alexandria database"}, "ground_state": {"method": "r²SCAN+rVV10", "program": "our DFT code", "energy_above_hull_meV_per_atom": 22, "magnetic_order": "none"}, "notes_on_the_results": {"notes": ["Part of Pb 6p lies far down, among the s bands, which pull its lower mark down to −13.6 eV, and can pull its centre too, which comes out at −3.91 eV, so neither is given as a value.", "The highest energy at which Rb 4p holds most of the states is −9.17 eV, and the next band begins 2.00 eV above that."]}, "run_times": {"this_property": ["Our DFT code, r²SCAN+rVV10 single point with density of states (20 atoms, 48 k-points, 280-point k-mesh for the density of states): 75 s on 16 vCPUs (Intel Xeon)."]}}